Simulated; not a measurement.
{"formula": "LaYPdZn", "space_group": "Amm2", "property": "optical response and colour of a metal", "method": {"name": "r²SCAN", "program": "dft", "known_error": "In our tests on 21 metals, its reflectance near 633 nm missed the measured one by 4 percentage points in the median, but by 19 to 28 in copper, TiN and AuAl₂, and in an earlier test by 38 in VN."}, "notes": ["The spectrum is that of independent particles, without local fields or spin–orbit coupling. The free electrons' damping isn't calculated, but taken as 0.1 eV. The transitions between bands are smeared by 0.1 eV, and their lifetimes, which would smooth peaks and dips, are left out.", "A reflectance is a flat surface's at normal incidence, and the colour is that of its mirror reflection in daylight. They and ε are means over polarisations. The film is free-standing and has that mean ε, and the sunlight is AM1.5G. The sphere is far smaller than the wavelength, and a value for a range is a mean over photon energy.", "r²SCAN misplaces the f levels of La, so the transitions from or to them are unreliable.", "The lowest plasmon is taken as the first energy at which ε₁ rises through zero with an ε₂ under 2, or under 5 if that zero is sharp. The strongest peak of energy loss can lie far higher. Over 8 eV ε₁ often grazes zero, so the plasmon can be many eV wide, and another zero could have counted. Its energy hasn't been tested against measurement."], "values": {"unscreened_plasma_energy_of_free_electrons_eV": 3.46, "least_unscreened_plasma_energy_over_polarisations_eV": 3.03, "polarisation_of_plasmon_and_onset": "along b", "lowest_plasmon_eV": 11.92, "interband_onset_eV": null, "reflectance_percent": {"450 nm": 47, "550 nm": 47, "633 nm": 60, "650 nm": 61}, "permittivity_at_633_nm": {"ε1": -7.0, "ε2": 11}, "interband_ε2": {"0.5 eV": 85, "0.75 eV": 52, "1 eV": 36, "1.25 eV": 26, "1.5 eV": 20, "2 eV": 10, "3 eV": 7.1, "5 eV": 5.3}, "plasmonic_quality_−ε1/ε2_at_633_nm": 0.63, "colour_CIELAB": {"L*": 76, "a*": 5, "b*": 4, "C*": 7}, "sunlight_absorbed_by_an_opaque_piece_percent": 39, "daylight_through_a_10_nm_film_percent": 38, "width_of_hyperbolic_range_eV": 0.0, "absorption_of_a_small_sphere_in_water_um2_per_um3": {"400 to 700 nm": 26, "700 to 1350 nm": 5.8}, "mean_interband_ε2_from_800_to_2500_nm": 40}, "structure": {"cell": {"a": 4.626, "b": 3.988, "c": 10.754}, "sites": [["La", "2a", 0, 0, 0], ["Y", "2b", 0.5, 0, 0.2802], ["Pd", "2a", 0, 0, 0.7168], ["Zn", "2b", 0.5, 0, 0.5728]], "relaxed_in": "r²SCAN", "starting_structure": "a calculated one from the Alexandria database"}, "ground_state": {"method": "r²SCAN", "program": "dft", "energy_above_hull_meV_per_atom": 57, "magnetic_order": "none"}, "notes_on_the_results": {"notes": ["The free electrons' plasma energy is 3.46 eV (3.1 along a, 4.1 along b and 3.0 along c). The plasmon is given for light polarised along b, where the crystal conducts best. That polarisation's ε₁ first rises through zero at 3.33 eV, but with an ε₂ of 6.5 that is too damped to count as a plasmon. The lowest zero that is sharp, or has little loss, is the plasmon at 11.92 eV.", "Up to 8 eV, the mean ε₂ of the transitions between bands has a local peak of 9.9 at 3.8 eV. For light polarised along b, the ε₂ of the transitions between bands is already over 1 at 0.3 eV, the lowest energy that is looked at, so no onset is given. A clear window, in which it stays under 1 just above the plasmon, is looked for only where the plasmon lies under 5 eV.", "At 633 nm, depending on the polarisation, it reflects 56% along a, 56% along b and 66% along c, a contrast of 10 points.", "Between 0.5 and 5 eV, a small sphere of it in water absorbs with its most prominent peak at 2.88 eV, where its cross-section for each volume is 39 μm² per μm³ and ε is −3.1 + 5.9i for the polarisation that absorbs most. By 5 eV that cross-section has risen further, to 93. The sphere's plasmon needs ε₁ near −3.5 and a small ε₂.", "From 2.79 eV to 3.32 eV, ε₁ is negative for one polarisation and positive for another, and that is the widest of several such stretches. But to count as hyperbolic it has to be larger in size than ε₂ in both, and no such range is 0.05 eV wide. Within that stretch it comes nearest at 2.97 eV, where ε is 1.9 + 6.1i along a, −1.8 + 5.8i along b and −1.5 + 9.2i along c."]}, "run_times": {"this_property": ["r²SCAN single point with independent-particle optics (4 atoms, 576 k-points, 78 bands, k·p interpolation between the k-points): 61 s on 4 vCPUs (AMD EPYC)."]}}